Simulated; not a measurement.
{"formula": "Ti3Cu2Au2", "space_group": "I4/mmm", "property": "magnetic moments under pressure", "method": {"name": "r²SCAN, from cells of slightly less and more volume with the shape and atoms relaxed, at 0 K", "program": "dft", "known_error": "In our tests of r²SCAN on three strongly magnetic metals, the net moment's fall with pressure was within 12% of the measured one in two of them, but three times too small in YFe₂, and in 29 crystals whose d ln m/d ln V was 1 or more, another meta-GGA found no magnetic order in half, and typically differed by a factor of two in the rest."}, "notes": ["The values leave out spin–orbit coupling.", "The remaining notes are on the crystal's structure and ground state.", "r²SCAN can give a metal moments that are too large, or that the real one lacks, and can choose the wrong order."], "caution": "The crystal's structure or ground state is in some doubt; see the notes after the results.", "values": {"log_moment_slope_with_log_volume": 1.13, "hydrostatic_bulk_modulus_GPa": 156}, "structure": {"cell": {"a": 3.24, "c": 20.338}, "sites": [["Ti", "2a", 0, 0, 0], ["Ti", "4e", 0, 0, 0.2911], ["Cu", "4e", 0, 0, 0.4354], ["Au", "4e", 0, 0, 0.1358]], "relaxed_in": "r²SCAN", "starting_structure": "a calculated one, made by putting other elements into a structure from the Materials Project or the Crystallography Open Database and relaxing it with the learned potential PET-OMat"}, "ground_state": {"method": "r²SCAN", "program": "dft", "energy_above_hull_meV_per_atom": 0, "magnetic_order": "antiferromagnetic", "kind_of_order_is_decided_in_this_method": false}, "notes_on_the_results": {"notes": ["With 2% less and more volume (steps of 0.02 in ln V), and the shape and atoms relaxed, in the same magnetic order, the pressure changes by +3.26 and −2.97 GPa, which is a bulk modulus of 156 GPa. Each 1% of volume changes a by 0.35% and c by 0.29%.", "The integral of the spin density's size, which is 0.10 μB per atom, changes by −2.13% when squeezed and by +2.41% when stretched, so d ln m/d ln V is 1.13.", "The remaining notes are on the crystal's structure and ground state.", "The magnetic order is undecided, since the lowest states are too close to rank with confidence."]}, "run_times": {"this_property": ["r²SCAN relaxation in a fixed cell, 5 runs (14 atoms, 484 k-points, spin-polarised): from 23 s (2 steps) to 38 s (3 steps) on 16 vCPUs (AMD EPYC), summing to 2.6 min."]}}